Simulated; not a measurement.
{"formula": "CuSeO3", "space_group": "C2/m", "property": "altermagnetism and spin splitting", "method": {"name": "r²SCAN+U+rVV10 (U = 3 eV on Cu)", "program": "dft", "known_error": "Its classing of a given order agreed with a second analysis for all 137 antiferromagnets in our tests, so it is as sure as the calculated order and structure."}, "notes": ["In the calculated order, spins are opposed in all of the Cu–Cu pairs at 2.85 Å and in none at 2.95 Å. The real crystal's pattern can be another.", "The remaining notes are on the crystal's structure and ground state.", "In our tests on ten oxides and oxychlorides of divalent Cu, the gap in r²SCAN with a U missed measured ones by 0.4 eV on average, and was from 1.0 too narrow to 0.4 too wide.", "r²SCAN+U+rVV10 can choose the wrong magnetic order, or give one to a crystal that really has none."], "structure": {"cell": {"a": 5.215, "b": 8.205, "c": 6.51, "beta": 106.08}, "sites": [["Cu", "4g", 0, 0.1796, 0], ["Se", "4i", 0.3309, 0, 0.6905], ["O", "4i", 0.0913, 0, 0.8314], ["O", "8j", 0.029, 0.3381, 0.7884]], "relaxed_in": "r²SCAN+U+rVV10 (U = 3 eV on Cu)", "starting_structure": "a calculated one from the Alexandria database"}, "values": {"is_altermagnet": false, "largest_spin_moment_within_a_sphere_μB": 0.7}, "measured": ["Measured on SeCuO3 (monoclinic, P21/c): ordered moment 0.46 μB (for Cu, 1.5 K, neutron diffraction).", "Measured on SeCuO3 (monoclinic, P21/c): ordered moment 0.73 μB (for Cu, 1.5 K, neutron diffraction).", "Measured on CuSeO3 (P21/c): ordered moment 0.73 μB (for Cu, the larger of two copper sites' moments, at 1.5 K, by neutron diffraction, on a powder and a single crystal)."], "ground_state": {"method": "r²SCAN+U+rVV10", "program": "dft", "energy_above_hull_meV_per_atom": 39, "magnetic_order": "antiferromagnetic"}, "notes_on_the_results": {"notes": ["It isn't an altermagnet, since a translation takes one spin's atoms to the other's, which makes the two spins' bands the same at every k-point. None of the orders that were searched is one.", "The remaining notes are on the crystal's structure and ground state.", "The crystal lies 39 meV per atom above another structure of this formula, one from the Materials Project in space group Pbca."]}}